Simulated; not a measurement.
{"formula": "Ca3MnNi8", "space_group": "R3m", "property": "orbital make-up of the electronic states", "method": {"name": "r²SCAN, with Löwdin's projections of the states", "program": "our DFT code", "known_error": "In our tests on 61 crystals, our DFT code and VASP agreed within 0.05 eV on a centre and 1 point on a share nine times in ten, but another choice of orbitals often changes a share by 10 to 60% of itself, and typically moves a centre by 0.1 eV, or by 0.3 for an early metal's d and 0.7 for a metal's p."}, "notes": ["Our DFT code projects the states on free atoms' orbitals, made orthogonal by Löwdin's method, and our own script averages over energy, so counts and shares are approximate.", "A shell's centre is the mean energy of the middle 80% of its filled states, over all its element's atoms, and its marks are the means around their 10% and 90% points. Its count includes its share of the bonds, so a formally empty shell has one too.", "Energies are from the Fermi level, and states are counted down to −12 eV. A shell may have gaps between its marks, so its centre is a mean and needn't be a level. Weight in a distant band can pull a mark far out, and the centre too.", "Densities of states are of both spins, and are converged to about 5%, except beside narrow peaks and in dips. Those at the Fermi level are averaged over about 0.1 eV, so beside a steep edge they take in its tail.", "The rest of the states lies in shells that aren't named, such as most elements' outer s, or in no orbital, as between the atoms. Most metals' empty p shells aren't projected on, so their neighbours' counts and shares take in part of that weight.", "The empty d shell of Ca is projected on for the shares, and not for the counts.", "The d shell of Ca is wide enough to take in part of the neighbours' states, so its weight at the Fermi level can be too high.", "The remaining notes are on the crystal's structure and ground state.", "r²SCAN can give a metal moments that are too large, or that the real one lacks, and can choose the wrong order."], "values": {"filled_shells": {"Mn 3d": {"electrons_per_atom": 5.5, "centre_eV": -3.35, "lower_mark_eV": -4.3, "upper_mark_eV": -1.5}, "Ni 3d": {"electrons_per_atom": 9.0, "centre_eV": -1.81, "lower_mark_eV": -3.2, "upper_mark_eV": -0.6}}, "states_at_the_fermi_level_per_eV_per_atom": 0.63, "mean_states_per_eV_per_atom_in_ranges_from_the_fermi_level": {"−1.5 to 0 eV": 1.79, "−0.3 to 0 eV": 0.62, "0 to 0.3 eV": 0.75, "0 to 1.5 eV": 0.54}, "shares_at_the_fermi_level_percent": {"Ni 3d": 71, "Ca 3d": 8, "Mn 3d": 2, "the rest": 18}, "states_at_the_fermi_level_per_eV_per_atom_of_its_element": {"Ca 3d": 0.21, "Mn 3d": 0.18, "Ni 3d": 0.68}}, "structure": {"cell": {"a": 4.946, "c": 24.306}, "sites": [["Ca", "3a", 0, 0, 0], ["Ca", "3a", 0, 0, 0.1268], ["Ca", "3a", 0, 0, 0.5054], ["Mn", "3a", 0, 0, 0.6283], ["Ni", "3a", 0, 0, 0.3139], ["Ni", "3a", 0, 0, 0.8145], ["Ni", "9b", 0.1654, 0.8346, 0.9008], ["Ni", "9b", 0.1696, 0.8304, 0.3947]], "relaxed_in": "r²SCAN", "starting_structure": "a calculated one from the Alexandria database"}, "ground_state": {"method": "r²SCAN", "program": "our DFT code", "energy_above_hull_meV_per_atom": 37, "magnetic_order": "ferromagnetic"}, "notes_on_the_results": {"notes": ["Within 1.5 eV of the Fermi level the density of states, per eV and atom and averaged over about 0.1 eV, is highest (3.03) at −1.20 eV. Within 1.5 eV of the Fermi level it is lowest (0.36) at +0.55 eV."]}, "run_times": {"this_property": ["Our DFT code, r²SCAN single point with density of states, 2 runs (12 atoms, 9×9×9 k-mesh, 16×16×16 k-mesh for the density of states, spin-polarised): 2.8 to 3.2 min each on 16 vCPUs (AMD EPYC).", "Of these, the runs added for the analysis of the shells (methods run: r²SCAN) used 51 vCPU-minutes.", "Of these, the runs added for the analysis of the Fermi level (methods run: r²SCAN) used 45 vCPU-minutes.", "A calculation may also rest on runs that weren't added for it."]}}